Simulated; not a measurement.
{"material": "amorphous SiO₂/largely crystalline HfO₂ with an oxide layer of 75% Ti and 25% Ge", "family": "dipole layers between amorphous silica and largely crystalline hafnia", "design": {"dopant": "Ti", "codopant": "Ge", "share": 25}, "added_cations_1e14_per_cm2": {"Ge": 1.81, "Ti": 5.44}, "method": "Learned potentials made this structure. NEP89 quenched the two films, and PET-MAD relaxed them, and then, with every mass set to 25 u, melted the middle of the stack at 5000 K, held it at 3200 K for 4.5 ps, cooled it to 1400 K in 9 ps and then to 100 K, and relaxed it. r²SCAN at 500 eV (PAW, Γ point, dipole correction) then relaxed it for up to 12 steps, towards 0.12 eV/Å. Atoms tagged 0 stayed where the potentials put them, and those tagged 2 moved as one body. The undoped stacks' and crystalline oxides' values were calculated beforehand in the DFT code, with the same PAW files. A threshold shift is the vacuum step of a blank, which is the same stack with a layer of HfO₂, less this stack's.", "check_against_measurements": "This method missed its check: for six elements, differences between mean shifts were 0.32 V off, where 0.25 was allowed and predicting no change gives 0.44. That supports a large change's direction, and not its size. The other quantities are unchecked. No measured shift was compared for Ge. Measured with Ti alone, in other stacks: about +0.25 V for 1 nm of its oxide (Maeng et al., Applied Physics Letters 96, 082905, 2010).", "limits": "There is no silicon channel, gate metal or fixed charge, and the layer was put at the interface by hand. The potentials have no explicit long-range electrostatics. PET-MAD's energies favour large dipoles more than r²SCAN's do, so it probably exaggerates differences between layers. The slab's free faces can set its gap. The melt's height is fixed by an assumed volume for each oxide, which the added thickness mostly repeats.", "note": "This is one small glass. Its step scatters from glass to glass by 0.6 to 1.2 V, depending on the layer, so only the mean of many is a prediction. A state's shares are as the DFT code divides it among the atoms, and another division would give other shares.", "zero_of_the_shifts": "The blank only adds HfO₂ to HfO₂, which should shift nothing, yet its vacuum step lies 0.26 ± 0.05 V from that of the stack with no layer, for an unknown cause. So the zero of these shifts is unsure by about that much, and those from the blank were mostly more negative than the measured ones. This layer's mean shift is negative from the blank and positive from the stack with no layer, so the calculation doesn't show which way it moves a threshold.", "threshold_shift_of_all_cells_V": {"mean": -0.078, "standard_error": 0.054, "cells": 124, "mean_from_the_stack_with_no_layer": 0.187}, "left_out_of_the_mean_because": "the gap was under 0.2 eV", "r2SCAN": {"vacuum_step_hafnia_less_silica_eV": -3.046, "slab_gap_eV": 0.063, "highest_filled_state_shares": {"O": 0.92, "Si": 0.06, "Hf": 0.0, "Ti": 0.02, "Ge": 0.0}, "lowest_empty_state_shares": {"O": 0.25, "Si": 0.0, "Hf": 0.03, "Ti": 0.71, "Ge": 0.01}, "threshold_shift_V": 1.421, "largest_force_left_eV_per_angstrom": 0.066, "dopants": {"Ge": {"effective_coordination_number": 4.89, "oxygen_bond_angstrom": 1.815, "share_of_its_oxygens_on_Si": 0.2, "share_of_its_oxygens_on_Hf": 0.6}, "Ti": {"effective_coordination_number": 4.36, "oxygen_bond_angstrom": 1.873, "share_of_its_oxygens_on_Si": 0.35, "share_of_its_oxygens_on_Hf": 0.52}}, "Si_O_Si_bridges": 41, "oxygens_on_one_Si": 14, "O_O_bonds": 0}, "structure_from_the_learned_potentials": {"cell_angstrom": [10.5, 10.5, 29.0], "elements": "O Si O O O O O O O O O O O Si Si Si O O Si Si O O O O Si Si O Si Si O Si O Si O O O O Si O Si Si O O O Si O O O O O Si O O O O O O O Si O Si O Si O O Si Si Si Si O O O O Hf O O O Hf O O O Hf O O Hf O O Hf Hf O O Hf O O O O Hf O O O O Hf Hf O Hf O Hf Hf O Hf O O O Hf O O Hf O O Hf O O O Hf Hf O Hf O O O O Hf Hf O O Hf O O O O O Hf O O O O O Ti O Ti O O Ti O Ge O O Ti Ti Ge O Ti O O O O O O", "tags": "100110001110111100110010000011100110110001111101011010011110000111001100121121222111221122211111122121222221211212221121221121112212211221112221111111111111111111111111", "positions_angstrom": [[7.304, 1.923, 16.824], [8.002, 7.991, 6.106], [7.133, 3.147, 7.476], [7.789, 6.626, 9.57], [2.98, 4.605, 11.19], [8.863, 3.274, 5.569], [6.727, 7.056, 5.719], [1.797, 2.548, 8.556], [2.335, 6.89, 10.649], [9.349, 5.028, 15.173], [3.737, 8.94, 10.739], [3.029, 1.208, 6.642], [4.737, 5.356, 13.032], [5.927, 10.48, 11.94], [10.009, 3.839, 11.785], [10.324, 3.763, 14.828], [7.755, 9.486, 5.444], [6.931, 1.698, 5.22], [6.122, 4.585, 13.346], [4.662, 9.907, 14.495], [6.109, 5.636, 7.852], [7.339, 0.576, 7.58], [0.357, 3.206, 10.522], [2.779, 5.827, 8.457], [5.842, 5.8, 6.265], [6.678, 1.872, 8.347], [9.803, 2.257, 8.024], [6.895, 0.259, 6.021], [4.795, 9.263, 9.593], [9.655, 2.38, 15.258], [3.281, 4.692, 12.786], [10.271, 7.116, 8.237], [10.006, 3.238, 6.706], [2.639, 8.038, 13.021], [6.044, 3.391, 14.484], [5.298, 10.439, 6.024], [6.578, 3.964, 11.93], [7.296, 2.6, 11.431], [10.113, 4.796, 7.152], [2.876, 5.554, 6.858], [8.895, 7.682, 8.895], [7.098, 2.264, 9.855], [9.604, 5.337, 11.583], [5.656, 10.42, 10.346], [2.458, 8.267, 11.444], [9.626, 10.333, 12.11], [8.03, 8.326, 7.69], [4.94, 5.869, 10.096], [1.516, 6.285, 6.272], [3.164, 9.597, 15.128], [10.317, 9.863, 10.704], [4.183, 9.732, 8.189], [6.617, 1.39, 12.261], [0.881, 2.665, 6.057], [4.234, 6.1, 6.134], [9.321, 8.837, 9.947], [3.318, 3.202, 13.438], [6.982, 5.801, 13.98], [3.294, 5.759, 10.031], [3.01, 3.944, 6.664], [10.464, 6.344, 6.813], [6.355, 4.455, 5.449], [4.367, 0.51, 7.227], [2.446, 5.417, 14.062], [0.178, 0.661, 9.819], [6.184, 6.51, 9.215], [2.219, 2.569, 6.976], [7.271, 3.165, 5.864], [0.378, 2.178, 9.285], [5.72, 8.048, 9.145], [9.401, 7.14, 5.807], [5.075, 1.674, 8.13], [7.501, 7.127, 20.073], [9.16, 9.99, 23.352], [3.743, 7.271, 16.379], [0.343, 7.066, 20.219], [5.66, 8.527, 21.959], [9.288, 5.791, 19.676], [2.16, 0.75, 21.772], [2.161, 3.275, 21.961], [7.411, 0.784, 23.728], [7.377, 8.354, 18.304], [2.503, 4.162, 18.657], [7.147, 4.448, 17.08], [7.41, 7.408, 22.249], [3.909, 6.034, 23.72], [5.177, 4.038, 18.955], [5.85, 5.779, 19.722], [2.161, 9.992, 23.354], [3.912, 8.842, 23.78], [9.158, 0.744, 21.769], [5.612, 0.344, 19.569], [8.202, 0.006, 14.64], [1.081, 3.925, 15.927], [8.676, 8.009, 13.831], [7.433, 9.836, 19.806], [8.987, 0.855, 16.215], [3.911, 0.784, 23.724], [2.161, 8.525, 21.962], [7.589, 7.258, 16.314], [5.661, 6.001, 21.767], [1.988, 5.895, 19.724], [3.91, 2.159, 22.253], [9.16, 3.27, 21.964], [5.661, 4.744, 23.349], [7.407, 3.594, 23.779], [3.909, 7.41, 22.251], [2.2, 0.371, 19.63], [7.409, 8.842, 23.776], [2.475, 7.342, 14.872], [0.4, 9.84, 19.414], [0.412, 3.591, 23.779], [0.399, 4.529, 19.989], [5.661, 9.993, 23.352], [9.162, 8.521, 21.961], [0.408, 6.032, 23.729], [9.202, 0.483, 19.569], [1.936, 7.274, 18.322], [9.164, 5.994, 21.768], [0.39, 8.529, 17.629], [2.155, 5.998, 21.77], [3.911, 3.594, 23.778], [0.418, 10.35, 16.33], [0.555, 3.191, 18.458], [0.41, 7.405, 22.254], [5.638, 9.472, 18.009], [3.948, 8.098, 18.143], [3.912, 6.776, 19.985], [0.411, 8.841, 23.78], [7.41, 6.035, 23.72], [7.346, 1.891, 19.882], [2.16, 4.742, 23.352], [7.409, 2.157, 22.254], [9.576, 1.804, 18.076], [3.779, 1.913, 20.044], [0.411, 2.156, 22.253], [5.66, 3.276, 21.958], [8.819, 2.7, 11.883], [5.762, 6.995, 18.212], [0.516, 1.859, 20.102], [5.663, 0.75, 21.772], [9.161, 4.742, 23.352], [0.408, 0.782, 23.724], [9.656, 4.64, 17.892], [4.066, 3.287, 16.489], [4.647, 10.321, 12.933], [2.235, 1.704, 15.193], [8.516, 5.548, 16.654], [2.474, 9.653, 17.793], [7.102, 7.495, 14.556], [3.9, 9.759, 19.895], [5.154, 0.726, 15.343], [2.714, 3.432, 15.143], [1.182, 9.164, 11.122], [3.794, 2.898, 18.408], [7.547, 4.553, 19.676], [9.266, 7.135, 18.081], [2.152, 0.288, 16.256], [5.724, 2.312, 15.898], [8.482, 9.619, 13.172], [5.628, 8.619, 14.696], [6.896, 3.158, 18.484], [2.246, 1.712, 17.958], [8.861, 9.734, 17.711], [6.976, 9.295, 12.312], [0.293, 3.686, 13.282], [0.844, 7.744, 15.871], [5.283, 1.809, 18.057]]}, "structure_after_r2SCAN": {"cell_angstrom": [10.5, 10.5, 29.0], "elements": "O Si O O O O O O O O O O O Si Si Si O O Si Si O O O O Si Si O Si Si O Si O Si O O O O Si O Si Si O O O Si O O O O O Si O O O O O O O Si O Si O Si O O Si Si Si Si O O O O Hf O O O Hf O O O Hf O O Hf O O Hf Hf O O Hf O O O O Hf O O O O Hf Hf O Hf O Hf Hf O Hf O O O Hf O O Hf O O Hf O O O Hf Hf O Hf O O O O Hf Hf O O Hf O O O O O Hf O O O O O Ti O Ti O O Ti O Ge O O Ti Ti Ge O Ti O O O O O O", "tags": "100110001110111100110010000011100110110001111101011010011110000111001100121121222111221122211111122121222221211212221121221121112212211221112221111111111111111111111111", "positions_angstrom": [[7.333, 1.679, 16.622], [8.002, 7.991, 6.106], [7.133, 3.147, 7.476], [7.812, 6.611, 9.579], [3.066, 4.427, 11.052], [8.863, 3.274, 5.569], [6.727, 7.056, 5.719], [1.797, 2.548, 8.556], [2.315, 6.718, 10.698], [9.348, 4.713, 14.975], [3.741, 8.788, 10.644], [3.029, 1.208, 6.642], [4.713, 5.227, 13.0], [5.933, 10.44, 11.835], [10.07, 3.782, 11.809], [10.352, 3.457, 14.72], [7.755, 9.486, 5.444], [6.931, 1.698, 5.22], [6.113, 4.45, 13.228], [4.668, 9.692, 14.312], [6.109, 5.636, 7.852], [7.339, 0.576, 7.58], [0.325, 3.112, 10.519], [2.779, 5.827, 8.457], [5.842, 5.8, 6.265], [6.678, 1.872, 8.347], [9.803, 2.257, 8.024], [6.895, 0.259, 6.021], [4.805, 9.223, 9.55], [9.666, 2.071, 15.105], [3.314, 4.479, 12.644], [10.271, 7.116, 8.237], [10.006, 3.238, 6.706], [2.702, 7.929, 12.936], [6.067, 3.227, 14.33], [5.298, 10.439, 6.024], [6.506, 3.87, 11.784], [7.336, 2.53, 11.406], [10.113, 4.796, 7.152], [2.876, 5.554, 6.858], [8.895, 7.682, 8.895], [7.191, 2.177, 9.839], [9.775, 5.292, 11.775], [5.585, 10.446, 10.271], [2.462, 8.153, 11.365], [9.669, 10.316, 12.054], [8.03, 8.326, 7.69], [4.957, 5.889, 10.093], [1.516, 6.285, 6.272], [3.203, 9.365, 14.988], [10.366, 9.83, 10.65], [4.183, 9.732, 8.189], [6.658, 1.309, 12.236], [0.881, 2.665, 6.057], [4.234, 6.1, 6.134], [9.314, 8.832, 9.947], [3.418, 2.971, 13.254], [7.036, 5.614, 13.853], [3.326, 5.685, 9.995], [3.01, 3.944, 6.664], [10.464, 6.344, 6.813], [6.355, 4.455, 5.449], [4.367, 0.51, 7.227], [2.406, 5.125, 13.904], [0.257, 0.595, 9.746], [6.211, 6.509, 9.207], [2.219, 2.569, 6.976], [7.271, 3.165, 5.864], [0.385, 2.138, 9.258], [5.782, 8.053, 9.111], [9.401, 7.14, 5.807], [5.075, 1.674, 8.13], [7.499, 6.745, 19.802], [9.164, 9.553, 23.073], [3.761, 6.996, 16.125], [0.34, 6.669, 19.946], [5.664, 8.09, 21.68], [9.278, 5.404, 19.389], [2.164, 0.313, 21.493], [2.165, 2.838, 21.681], [7.415, 0.347, 23.449], [7.361, 8.011, 18.047], [2.509, 3.786, 18.421], [7.055, 4.208, 16.894], [7.413, 6.971, 21.969], [3.913, 5.598, 23.44], [5.164, 3.668, 18.745], [5.844, 5.421, 19.434], [2.165, 9.555, 23.074], [3.915, 8.406, 23.5], [9.162, 0.307, 21.49], [5.604, -0.015, 19.292], [8.096, -0.243, 14.471], [1.068, 3.582, 15.881], [8.689, 7.853, 13.561], [7.418, 9.472, 19.559], [8.973, 0.538, 16.01], [3.915, 0.347, 23.444], [2.165, 8.088, 21.682], [7.602, 7.042, 16.086], [5.665, 5.564, 21.488], [1.996, 5.521, 19.441], [3.914, 1.722, 21.974], [9.164, 2.833, 21.684], [5.664, 4.307, 23.07], [7.411, 3.157, 23.499], [3.913, 6.974, 21.971], [2.176, 0.01, 19.351], [7.413, 8.405, 23.496], [2.468, 7.039, 14.657], [0.39, 9.45, 19.196], [0.416, 3.154, 23.499], [0.394, 4.156, 19.67], [5.665, 9.556, 23.073], [9.166, 8.084, 21.681], [0.412, 5.595, 23.449], [9.211, 0.098, 19.315], [1.945, 6.916, 18.064], [9.168, 5.557, 21.488], [0.379, 8.187, 17.38], [2.159, 5.562, 21.49], [3.915, 3.157, 23.499], [0.386, 10.036, 16.101], [0.536, 2.869, 18.114], [0.414, 6.968, 21.974], [5.639, 9.153, 17.733], [3.937, 7.772, 17.896], [3.915, 6.395, 19.733], [0.415, 8.404, 23.501], [7.414, 5.598, 23.441], [7.329, 1.517, 19.644], [2.164, 4.306, 23.072], [7.413, 1.72, 21.975], [9.571, 1.455, 17.868], [3.782, 1.526, 19.768], [0.415, 1.719, 21.973], [5.664, 2.84, 21.679], [8.81, 2.705, 11.962], [5.739, 6.672, 17.955], [0.553, 1.473, 19.831], [5.667, 0.314, 21.492], [9.164, 4.305, 23.073], [0.412, 0.345, 23.445], [9.56, 4.264, 17.624], [4.03, 2.98, 16.254], [4.638, 10.206, 12.786], [2.183, 1.394, 14.916], [8.442, 5.262, 16.396], [2.415, 9.305, 17.555], [7.142, 7.336, 14.33], [3.896, 9.39, 19.618], [5.19, 0.498, 15.159], [2.681, 3.103, 14.907], [1.197, 9.07, 11.081], [3.795, 2.546, 18.146], [7.537, 4.179, 19.467], [9.253, 6.765, 17.82], [2.118, 0.0, 16.033], [5.742, 2.088, 15.689], [8.472, 9.482, 12.956], [5.638, 8.408, 14.457], [6.905, 2.81, 18.262], [2.258, 1.353, 17.67], [8.866, 9.393, 17.488], [6.98, 9.222, 12.079], [0.454, 3.375, 13.236], [0.83, 7.427, 15.642], [5.289, 1.481, 17.787]]}, "run_times": ["melt and quench of 2 cells with the learned potential PET-MAD, 64 runs (168 atoms): 2,078 to 5,121 s each on 4 vCPUs (AMD EPYC, Intel Xeon).", "r²SCAN relaxation, 128 runs (168 atoms): 101 to 669 s each on 16 vCPUs (AMD EPYC, Intel Xeon).", "HSE06 single point, 4 runs (168 atoms): 376 to 597 s each on 16 vCPUs (AMD EPYC)."]}